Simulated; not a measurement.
{"formula": "BAs", "space_group": "F-43m", "property": "shifts of the vibrations at Γ with pressure", "method": {"name": "harmonic modes at Γ, from force constants by perturbation theory in r²SCAN, in cells with 2% less and more volume, with the shape and atoms relaxed", "program": "The DFT code, with our own scripts for the modes and their slopes", "known_error": "In our tests on 14 insulators without moments, half of 62 measured slopes, all under 10 cm⁻¹ per GPa, were met within 0.4, and nine in ten within 1.1."}, "notes": ["A Grüneisen parameter is −d ln ν/d ln V, and a slope is that times the frequency over the bulk modulus, both at zero pressure and 0 K.", "Polar modes are taken at their transverse frequencies.", "In our tests, two codes' Grüneisen parameters differed by up to 0.15 for lines above 170 cm⁻¹, and mostly by up to 0.4 for those from 90 to 150, and none under 90 was compared.", "The remaining notes are on the crystal's structure and ground state.", "The gap in r²SCAN is typically 20 to 30% too narrow, by our tests."], "structure": {"cell": {"a": 4.784}, "sites": [["B", "4a", 0, 0, 0], ["As", "4c", 0.25, 0.25, 0.25]], "relaxed_in": "r²SCAN", "starting_structure": "a measured one from the Crystallography Open Database"}, "values": {"highest_mode_slope_cm-1_per_GPa": 5.0, "highest_mode_gruneisen_parameter": 1.0, "least_gruneisen_parameter_of_modes_from_50_cm-1": 1.0, "modes": [{"frequency_cm-1": 698, "symmetry": "T2", "allowed_in": "Raman and infrared", "gruneisen_parameter": 1.0, "slope_cm-1_per_GPa": 5.0, "kinetic_energy_and_motion": "B 87%"}], "bulk_modulus_GPa": 141}, "measured": ["The measured highest Raman-active phonon that isn't an LO mode is 698 cm⁻¹, with boron enriched in boron-11, at 294 K, by Raman spectroscopy, on a single crystal (Sun et al., arXiv:1910.02152, 2019).", "A measured frequency includes anharmonicity, which a harmonic one leaves out, and a mode that the measurement doesn't see can lie higher.", "Measured: bulk modulus 148 GPa (zinc blende).", "Measured: bulk modulus 142 GPa (cubic, single crystal).", "Measured: bulk modulus 148 GPa (cubic)."], "ground_state": {"method": "r²SCAN", "program": "dft", "energy_above_hull_meV_per_atom": 19, "magnetic_order": "none"}, "notes_on_the_results": {"notes": ["A separate calculation of its harmonic spectrum, by frozen waves, found no imaginary mode at its own wavevectors."]}, "run_times": {"this_property": ["r²SCAN relaxation in a fixed cell, 3 runs (2 atoms, 11×11×11 k-mesh, 1 step): 4 to 5 s each on 4 vCPUs, summing to 14 s.", "r²SCAN DFPT Γ-point phonons with their ground state, 3 runs (2 atoms, 7×7×7 k-mesh): 6 to 10 s each on 4 vCPUs (AMD EPYC), summing to 26 s.", "Together these used 2.7 vCPU-minutes."]}}